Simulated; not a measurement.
{"formula": "CsPbFe2Br8", "space_group": "Cm", "property": "relaxed structure and formation energy", "method": {"name": "r²SCAN+U+rVV10 (U = 2.5 eV on Fe)", "program": "dft", "known_error": "On oxides and halides with a U in our tests, it missed measured formation enthalpies by 0.03 eV per atom and volumes by 2% on average. Its competing phases and elements may have used any of our builds. Put on one zero, their energies agreed within 0.13 meV per atom in nine of ten, but about one magnetic run in fifty ended in another state."}, "notes": ["A learned potential took the relaxation's first steps, and DFT finished it. No distortion of lower symmetry was looked for, except any that an order of spins or orbitals brings, so the crystal may be unstable against one.", "The values with spin–orbit coupling rest on a further run, with no atom moved and the spins started along c. All the others leave it out. In our tests on four compounds of Pb, formation energies lay 0.12 eV per atom below measured enthalpies on average without the coupling, and 0.03 below with it.", "The hull is built from a list of measured and predicted phases of these elements, in the same method. Most of those were relaxed by a learned potential and then loosely by DFT, which in a few left the potential's cell as it was.", "The energies of the metals with a U, and of O₂, F₂ and Cl₂, each have a shift that is fitted to measured formation enthalpies.", "A label such as Fe1 counts that element's sites, in the structure's order.", "The formation energy is relative to bcc Cs, fcc Pb, Fe's fitted energy and solid Br₂.", "Our list of phases has no other structure of this formula, so none was compared.", "Its gap is called direct or indirect in the zone of the magnetic cell, which is twice as large as the crystal's primitive cell and folds its bands.", "In our tests on five chlorides and bromides, the gap in r²SCAN with a U was up to 1.5 eV too narrow.", "r²SCAN+U+rVV10 can choose the wrong magnetic order, or give one to a crystal that really has none.", "With a U, an order of the d orbitals can distort a crystal far more than it really does."], "caution": "Some of these results are doubtful; see the notes after them.", "values": {"formation_energy_eV_per_atom": -0.994, "energy_above_hull_meV_per_atom": 74, "band_gap_eV": 1.36, "gap_is_direct": true, "least_direct_gap_eV": 1.36, "density_g_per_cm3": 4.19, "volume_Å3_per_atom": 36.07, "magnetic_order": "antiferromagnetic", "kind_of_order_is_decided_in_this_method": true, "net_moment_μB_per_formula_unit": 0.0, "formation_energy_with_spin_orbit_eV_per_atom": -0.97, "band_gap_with_spin_orbit_eV": 1.34, "dimensions_of_bonding": 3, "is_polar": true, "nearest_neighbours_Å": {"Fe–Br": 2.34, "Pb–Br": 2.9, "Cs–Br": 3.59}, "neighbours": {"Cs": "10 Br at 3.59 to 4.32 Å", "Pb": "6 Br (3 at 2.90, 1 at 3.15 and 2 at 3.23 Å) [PbBr₆ octahedron, uneven bonds, angles 73 to 101°]", "Fe1": "4 Br (1 at 2.39, 1 at 2.46 and 2 at 2.52 Å) [FeBr₄, with angles of 96, 104, 108 and 132°]", "Fe2": "4 Br (1 at 2.34, 1 at 2.35 and 2 at 2.37 Å) [FeBr₄ tetrahedron, angles 106 to 118°]", "Br1 and Br4": "1 Fe at 2.35 to 2.46 Å and 1 Pb at 2.90 to 3.15 Å (Fe–Br–Pb 109 to 125°)", "Br2 and Br3": "1 Fe at 2.34 to 2.39 Å and 3 Cs (1 at 3.71 to 3.83 and 2 at 4.27 to 4.32 Å)", "Br5 and Br6": "1 Fe at 2.37 to 2.52 Å, 1 Pb at 2.90 to 3.23 Å (Fe–Br–Pb 116 to 119°) and 1 Cs at 3.59 to 3.65 Å"}, "lowest_mixture_of_other_formulas": [{"formula": "Cs3Fe2Br9", "space_group": "P6_3/mmc", "share_of_atoms": 0.389, "formation_energy_eV_per_atom": -1.343}, {"formula": "FeBr2", "space_group": "P-3m1", "share_of_atoms": 0.25, "formation_energy_eV_per_atom": -0.838, "structure_is_from": "the Materials Project"}, {"formula": "PbBr2", "space_group": "Pnma", "share_of_atoms": 0.25, "formation_energy_eV_per_atom": -1.055, "structure_is_from": "the Materials Project"}, {"formula": "FeBr3", "space_group": "R-3", "share_of_atoms": 0.111, "formation_energy_eV_per_atom": -0.658, "structure_is_from": "the Materials Project"}], "energy_above_that_mixture_meV_per_atom": 74}, "structure": {"cell": {"a": 10.799, "b": 7.667, "c": 10.599, "beta": 99.45}, "sites": [["Cs", "2a", 0, 0, 0], ["Pb", "2a", 0.0067, 0, 0.5261], ["Fe", "2a", 0.3921, 0, 0.7312], ["Fe", "2a", 0.5804, 0, 0.2816], ["Br", "2a", 0.2726, 0, 0.5128], ["Br", "2a", 0.3276, 0, 0.9364], ["Br", "2a", 0.6744, 0, 0.0982], ["Br", "2a", 0.7107, 0, 0.4822], ["Br", "4b", 0.0488, 0.2562, 0.7295], ["Br", "4b", 0.4496, 0.2486, 0.2791]], "relaxed_in": "r²SCAN+U+rVV10 (U = 2.5 eV on Fe)", "before_relaxation": {"source": "a calculated one from the Alexandria database", "space_group": "C2/m", "cell": {"a": 11.494, "b": 7.917, "c": 10.783, "beta": 99.21}, "sites": [["Cs", "2a", 0, 0, 0], ["Pb", "2c", 0, 0, 0.5], ["Fe", "4i", 0.3967, 0, 0.7144], ["Br", "4i", 0.2669, 0, 0.5175], ["Br", "4i", 0.3154, 0, 0.9012], ["Br", "8j", 0.0259, 0.2572, 0.7163]]}}, "notes_on_the_results": {"notes": ["The crystal's relaxation began in space group C2/m with 12 atoms in the primitive cell, and didn't keep that symmetry.", "Through its 6 Br, Pb shares corners with 6 Fe. Through its 4 Br, each Fe shares corners with 3 Pb. That count leaves out Cs.", "Occupations of the d shells' natural orbitals, out of 1 for each spin, with U = 2.5 eV on Fe: Fe2, majority 1.00 × 5 and minority 0.28, 0.26, 0.25, 0.13, 0.12; Fe1, majority 1.00 × 4, 0.99 and minority 0.99, 0.13, 0.08, 0.07, 0.04.", "The electrons with a U may settle in several states, and this is the lowest that a search found in this cell. The orbitals with a U have less symmetry than the starting structure, and the atoms were free to follow."]}, "run_times": {"relaxation_and_ground_state": ["The learned potential PET-OMat, first guess at the structure, which DFT may not use (12 atoms): 13 s on 4 vCPUs (Intel Xeon).", "r²SCAN+U+rVV10 single point, 12 runs (12 atoms): from 8 s (18 k-points, light settings) to 24 s (16 k-points, spin-polarised, light settings) on 4 vCPUs, summing to 3.1 min.", "r²SCAN+U+rVV10 single point, 28 runs (spin-polarised, light settings): from 8 s (24 atoms, 8 k-points) to 51 s (24 atoms, 32 k-points) on 16 vCPUs, summing to 10 min.", "r²SCAN+U+rVV10 search for the lowest filling of the orbitals, 3 runs (spin-polarised, light settings): from 32 s (24 atoms, 4 k-points) to 2.2 min (12 atoms, 9 k-points) on 4 vCPUs (AMD EPYC), summing to 3.7 min.", "r²SCAN+U+rVV10 relaxation, 11 runs (spin-polarised): from 25 s (12 atoms, 96 k-points, 2 steps) to 2.4 min (24 atoms, 64 k-points, 2 steps) on 16 vCPUs, summing to 10 min.", "r²SCAN+U+rVV10 single point (12 atoms, 48 k-points, spin-polarised, light settings): 48 s on 16 vCPUs (Intel Xeon).", "r²SCAN+U+rVV10 relaxation (12 atoms, 96 k-points, spin-polarised, 11 steps): 10 min on 16 vCPUs (Intel Xeon).", "r²SCAN+U+rVV10 single point with band energies, 3 runs (24 atoms, spin-polarised): from 28 s (12 k-points, bands at 11 k-points) to 3.1 min (64 k-points, bands at 66 k-points) on 16 vCPUs (Intel Xeon), summing to 5.7 min.", "r²SCAN+U+rVV10+SOC single point with band energies (24 atoms, 12 k-points, bands at 11 k-points): 2.5 min on 16 vCPUs (Intel Xeon).", "Together these used 11 vCPU-hours."]}}